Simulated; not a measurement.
{"formula": "CaMn2Ga9", "space_group": "P6/mmm", "property": "Bader charges", "method": {"name": "r²SCAN, with Bader's analysis of the density", "program": "our DFT code", "known_error": "In our tests on over 100 crystals, our DFT code's and VASP's mean charges of an element differed by 0.01 e in the median, and by about 0.3 e at most, in perchlorates, where our DFT code's match a calculation with all the electrons."}, "notes": ["Sites are numbered by element in the order of the structure's list, and are given only where an element's atoms differ by 0.05 e or more.", "A Bader charge is not an oxidation state: in a salt it's usually smaller, and in an alloy it also counts how the atoms share the space.", "Our own script averages the atoms' charges, and gives any maximum of the density on a bond between two like atoms of a non-metal or metalloid to those atoms.", "Electrons between the atoms, as in an electride, count as an atom's unless the density has a maximum there.", "The remaining notes are on the crystal's structure and ground state.", "r²SCAN can give a metal moments that are too large, or that the real one lacks, and can choose the wrong order."], "values": {"mean_charges_e": {"Ca": 1.42, "Mn": -0.01, "Ga": -0.16}, "charges_of_unlike_sites_e": {"Ga1": -0.07, "Ga2": -0.2}, "mean_basin_volumes_Å3": {"Ca": 16.0, "Mn": 12.8, "Ga": 18.9}}, "structure": {"cell": {"a": 8.115, "c": 3.712}, "sites": [["Ca", "1a", 0, 0, 0], ["Mn", "2c", "1/3", "2/3", 0], ["Ga", "3f", 0.5, 0, 0], ["Ga", "6m", 0.2024, 0.4048, 0.5]], "relaxed_in": "r²SCAN", "starting_structure": "a calculated one from the Alexandria database"}, "ground_state": {"method": "r²SCAN", "program": "our DFT code", "energy_above_hull_meV_per_atom": 109, "magnetic_order": "antiferromagnetic"}, "run_times": {"this_property": ["Our DFT code, r²SCAN single point with Bader charges (12 atoms, 468 k-points, spin-polarised): 37 s on 16 vCPUs (AMD EPYC)."]}}